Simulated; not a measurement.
{"material": "amorphous Mg₀.₆Zr₀.₄O₁.₄ on 4H-SiC", "family": "amorphous insulators on GaN and silicon carbide", "design": {"channel": "4H-SiC", "host": "Mg", "guest": "Zr", "share": 0.4, "nitrogen": 0}, "what": "one cell of amorphous Mg₀.₆Zr₀.₄O₁.₄", "formula": "Mg28Zr19O66", "method": "Quenched from the melt with the learned potential PET-MAD, which also gave the vibrations, and relaxed with its cell in r²SCAN (our DFT code). The gap with vibrations is from one snapshot, so its difference from the gap at rest is noisy. A gap is at Γ. It passes over one filled level for every 20 anions, and up to as many empty ones that are spread over fewer than ten atoms. The optical permittivity is from r²SCAN in VASP.", "check_against_measurements": {"summary": "Barriers for holes were compared with 18 photoemission values from three groups, mostly of simple oxides on GaN. A change of insulator within one group's values was 0.63 eV off, against 1.03 eV for predicting no change, but among the metal oxides alone it was hardly better than predicting no change. Barriers for electrons failed the same check (1.6 eV off, no better than no change), and oxynitrides, the interface's own dipole and the other properties are unchecked.", "properties": {"barrier for holes": {"bar": "missed, with an error in a change of 0.63 eV, where 0.5 was allowed and predicting no change gives 1.03", "least_change_taken_as_resolved": "0.65 eV"}}, "failed": {"barrier for electrons": "an error in a change of 1.63 eV, against a bar of 0.50 and 1.60 for predicting no change"}}, "known_limit": "Against 12 measured cases on GaN and SiC, ten of this method's conduction edges were within about 0.8 eV, as often high as low. MgO's was about 3 eV too low, and that of an oxide of Al and Ti 1.5 eV too high. So a change in the barrier for electrons between insulators was no better than predicting none.", "caveats": ["By our own rule, a cell is partly crystallised if its cations' strongest Bragg peak is over half a perfect crystal's. Glassy ones have 0.15 to 0.4 of it, and some lie between.", "The hybrid's gaps of these glasses can miss those of real films by about 2 eV either way. Silica's is 9.9 eV against a measured 8.9 (Afanas'ev and Stesmans, 2000), and MgO's barriers on GaN are 2.3 eV for holes and 0.1 for electrons, against a measured 1.2 and 2.8 (Supardan and colleagues, 2019)."], "quench_ps": 14.1, "partly_crystallised": false, "density_g_cm3": 4.186, "optical_permittivity_zz": 3.728, "gap_ev": {"r2scan": 4.204, "hse06": 5.212, "dielectric_dependent_pbe0": 6.122, "dielectric_dependent_pbe0_with_vibrations": 5.92}, "cations": {"Mg": {"anions_around": 4.679, "median_bond_angstrom": 2.037}, "Zr": {"anions_around": 6.421, "median_bond_angstrom": 2.132}}, "largest_force_left_ev_angstrom": 0.029, "structure_from_learned_potential": {"lattice_angstrom": [[11.154, 0.0, 0.0], [0.0, 11.154, 0.0], [0.0, 0.0, 11.154]], "sites_fractional": [["O", 0.8807, 0.0858, 0.3009], ["O", 0.6217, 0.7373, 0.8091], ["Zr", 0.5131, 0.6613, 0.4916], ["Mg", 0.3741, 0.0399, 0.0444], ["Mg", 0.3079, 0.7625, 0.6584], ["O", 0.5392, 0.0755, 0.1013], ["O", 0.6438, 0.6225, 0.3297], ["Mg", 0.4907, 0.9761, 0.5931], ["Mg", 0.0707, 0.8725, 0.4363], ["O", 0.7915, 0.1825, 0.8894], ["Mg", 0.1757, 0.1553, 0.9548], ["O", 0.3149, 0.6171, 0.5671], ["O", 0.6499, 0.34, 0.443], ["Mg", 0.2572, 0.1022, 0.3835], ["Mg", 0.5379, 0.4455, 0.3067], ["Mg", 0.3912, 0.3787, 0.9487], ["Zr", 0.0733, 0.9983, 0.6669], ["O", 0.9472, 0.9711, 0.5246], ["Mg", 0.2229, 0.9066, 0.8845], ["O", 0.8691, 0.4238, 0.9726], ["O", 0.4935, 0.2266, 0.2906], ["O", 0.699, 0.7287, 0.5322], ["Zr", 0.8374, 0.4692, 0.1515], ["Mg", 0.5206, 0.213, 0.7991], ["O", 0.8819, 0.0101, 0.0537], ["O", 0.4212, 0.5746, 0.361], ["O", 0.905, 0.3435, 0.7125], ["Mg", 0.7327, 0.3461, 0.8787], ["O", 0.0209, 0.8404, 0.1849], ["O", 0.5085, 0.8405, 0.2871], ["O", 0.461, 0.8094, 0.5955], ["O", 0.6549, 0.0929, 0.3908], ["Zr", 0.7596, 0.0864, 0.7327], ["O", 0.2341, 0.7284, 0.1176], ["O", 0.2091, 0.067, 0.7896], ["Zr", 0.7612, 0.2395, 0.3238], ["Mg", 0.5762, 0.2698, 0.1173], ["O", 0.4818, 0.6751, 0.1128], ["O", 0.6858, 0.3944, 0.2131], ["O", 0.6562, 0.2358, 0.6673], ["O", 0.3855, 0.3364, 0.7706], ["O", 0.4006, 0.3347, 0.5036], ["Mg", 0.3451, 0.2715, 0.189], ["Zr", 0.6378, 0.7523, 0.1955], ["O", 0.4528, 0.4064, 0.1377], ["O", 0.7191, 0.592, 0.0421], ["O", 0.8392, 0.509, 0.4921], ["Zr", 0.7314, 0.805, 0.6925], ["Zr", 0.8335, 0.592, 0.8923], ["Mg", 0.059, 0.4278, 0.6886], ["Zr", 0.7827, 0.3725, 0.5875], ["O", 0.0803, 0.5939, 0.6266], ["Zr", 0.1591, 0.639, 0.4658], ["O", 0.16, 0.1233, 0.5523], ["O", 0.1921, 0.9926, 0.0342], ["O", 0.1179, 0.008, 0.3362], ["O", 0.0223, 0.5339, 0.8392], ["Mg", 0.3707, 0.4587, 0.6336], ["Mg", 0.7798, 0.9741, 0.4406], ["O", 0.7914, 0.9281, 0.8238], ["Mg", 0.9596, 0.2321, 0.8428], ["O", 0.5955, 0.0487, 0.853], ["O", 0.1432, 0.4953, 0.3716], ["Zr", 0.184, 0.9037, 0.1974], ["O", 0.2102, 0.2642, 0.3045], ["O", 0.1321, 0.2961, 0.8206], ["O", 0.0366, 0.2436, 0.0182], ["O", 0.2242, 0.7778, 0.3526], ["O", 0.9154, 0.3222, 0.2421], ["Zr", 0.0603, 0.7037, 0.7635], ["O", 0.248, 0.4997, 0.9771], ["Mg", 0.998, 0.1211, 0.4313], ["Mg", 0.881, 0.9323, 0.2113], ["Mg", 0.5562, 0.5209, 0.0517], ["Zr", 0.0895, 0.4227, 0.9668], ["O", 0.9413, 0.0999, 0.7304], ["O", 0.2005, 0.3718, 0.6045], ["Mg", 0.9254, 0.8868, 0.9379], ["Zr", 0.3404, 0.673, 0.9767], ["O", 0.041, 0.494, 0.1267], ["Mg", 0.3628, 0.7001, 0.2527], ["O", 0.953, 0.7135, 0.9678], ["Mg", 0.0804, 0.3811, 0.2584], ["O", 0.8737, 0.7047, 0.7393], ["O", 0.054, 0.8852, 0.8179], ["O", 0.1492, 0.8315, 0.6066], ["Mg", 0.9225, 0.1698, 0.1312], ["Zr", 0.509, 0.0296, 0.281], ["O", 0.8737, 0.6238, 0.2302], ["Mg", 0.573, 0.5704, 0.7753], ["O", 0.3902, 0.8668, 0.947], ["O", 0.241, 0.7285, 0.8231], ["Zr", 0.8229, 0.6624, 0.4054], ["O", 0.3274, 0.2156, 0.0185], ["O", 0.5744, 0.3185, 0.9426], ["O", 0.4246, 0.0568, 0.4459], ["O", 0.3345, 0.0272, 0.2244], ["Zr", 0.2639, 0.2231, 0.691], ["O", 0.9901, 0.7206, 0.4352], ["O", 0.8646, 0.2434, 0.4818], ["O", 0.6823, 0.9699, 0.6059], ["Mg", 0.2469, 0.3728, 0.4361], ["Mg", 0.5604, 0.8687, 0.9112], ["Mg", 0.0299, 0.6758, 0.1322], ["O", 0.6696, 0.8744, 0.0561], ["O", 0.4618, 0.5553, 0.905], ["O", 0.5328, 0.536, 0.6124], ["Zr", 0.5239, 0.2146, 0.4987], ["O", 0.7262, 0.4914, 0.7795], ["O", 0.7388, 0.1856, 0.1361], ["O", 0.4347, 0.1324, 0.6591], ["O", 0.7659, 0.8434, 0.31], ["Zr", 0.7062, 0.0566, 0.0104]]}, "structure_after_r2scan": {"lattice_angstrom": [[11.123, -0.013, 0.014], [-0.013, 11.132, 0.175], [0.014, 0.175, 11.12]], "sites_fractional": [["O", 0.8789, 0.0859, 0.3033], ["O", 0.6433, 0.7223, 0.8234], ["Zr", 0.5168, 0.6646, 0.4882], ["Mg", 0.3759, 0.0406, 0.0462], ["Mg", 0.3111, 0.7615, 0.6621], ["O", 0.5389, 0.072, 0.1065], ["O", 0.6466, 0.6191, 0.3345], ["Mg", 0.4902, 0.9736, 0.603], ["Mg", 0.0744, 0.8733, 0.4469], ["O", 0.7917, 0.1827, 0.8881], ["Mg", 0.1767, 0.1578, 0.9544], ["O", 0.3213, 0.6235, 0.5654], ["O", 0.6457, 0.3391, 0.4403], ["Mg", 0.254, 0.0975, 0.3831], ["Mg", 0.5387, 0.4465, 0.3103], ["Mg", 0.3906, 0.3792, 0.9459], ["Zr", 0.0741, 0.001, 0.6701], ["O", 0.9467, 0.9694, 0.5292], ["Mg", 0.226, 0.9074, 0.885], ["O", 0.86, 0.4313, 0.9748], ["O", 0.487, 0.2207, 0.2921], ["O", 0.7032, 0.7332, 0.529], ["Zr", 0.8349, 0.4742, 0.1511], ["Mg", 0.5201, 0.2126, 0.7985], ["O", 0.8795, 0.0148, 0.0549], ["O", 0.4219, 0.5738, 0.3635], ["O", 0.9043, 0.3435, 0.7092], ["Mg", 0.7322, 0.3458, 0.8823], ["O", 0.0202, 0.8426, 0.1661], ["O", 0.5113, 0.8323, 0.2933], ["O", 0.4756, 0.8036, 0.6156], ["O", 0.6518, 0.0908, 0.3904], ["Zr", 0.7592, 0.0859, 0.7337], ["O", 0.2354, 0.7269, 0.1187], ["O", 0.2095, 0.0712, 0.7891], ["Zr", 0.7584, 0.2395, 0.3236], ["Mg", 0.5721, 0.269, 0.1196], ["O", 0.4844, 0.6767, 0.113], ["O", 0.6825, 0.3952, 0.2107], ["O", 0.6535, 0.2342, 0.6655], ["O", 0.3861, 0.3379, 0.767], ["O", 0.3969, 0.3295, 0.5024], ["Mg", 0.3419, 0.2712, 0.1888], ["Zr", 0.6445, 0.7473, 0.1937], ["O", 0.4502, 0.4067, 0.1388], ["O", 0.7151, 0.5998, 0.0478], ["O", 0.8439, 0.5074, 0.4896], ["Zr", 0.7291, 0.8066, 0.6899], ["Zr", 0.8195, 0.6015, 0.8877], ["Mg", 0.0573, 0.4328, 0.6856], ["Zr", 0.7792, 0.3715, 0.5868], ["O", 0.0862, 0.6013, 0.6266], ["Zr", 0.1641, 0.6365, 0.4629], ["O", 0.1595, 0.1265, 0.5484], ["O", 0.1984, 0.993, 0.0328], ["O", 0.1127, 0.0039, 0.3333], ["O", 0.0171, 0.5343, 0.8347], ["Mg", 0.373, 0.4596, 0.6253], ["Mg", 0.7798, 0.9738, 0.4402], ["O", 0.7922, 0.9245, 0.8218], ["Mg", 0.9605, 0.2314, 0.8393], ["O", 0.5966, 0.0464, 0.8543], ["O", 0.1452, 0.4968, 0.3665], ["Zr", 0.183, 0.9007, 0.1978], ["O", 0.2054, 0.2625, 0.3025], ["O", 0.1325, 0.2997, 0.8179], ["O", 0.0349, 0.245, 0.017], ["O", 0.2288, 0.7791, 0.3523], ["O", 0.9128, 0.3237, 0.2427], ["Zr", 0.0586, 0.7058, 0.7655], ["O", 0.2448, 0.4976, 0.9771], ["Mg", 0.9957, 0.1222, 0.4325], ["Mg", 0.887, 0.9348, 0.2147], ["Mg", 0.5548, 0.5224, 0.0541], ["Zr", 0.085, 0.4247, 0.964], ["O", 0.9416, 0.1004, 0.7312], ["O", 0.1991, 0.3783, 0.5996], ["Mg", 0.9261, 0.8882, 0.9443], ["Zr", 0.3401, 0.6715, 0.9783], ["O", 0.037, 0.4956, 0.1236], ["Mg", 0.3676, 0.7019, 0.2523], ["O", 0.9497, 0.7099, 0.9615], ["Mg", 0.0778, 0.3836, 0.2573], ["O", 0.8749, 0.7096, 0.7298], ["O", 0.0555, 0.8866, 0.8226], ["O", 0.1547, 0.839, 0.6101], ["Mg", 0.9192, 0.1736, 0.1313], ["Zr", 0.5067, 0.0219, 0.2868], ["O", 0.8708, 0.6294, 0.2283], ["Mg", 0.571, 0.5666, 0.7716], ["O", 0.3942, 0.8619, 0.943], ["O", 0.2401, 0.7278, 0.8262], ["Zr", 0.8273, 0.6647, 0.4059], ["O", 0.3279, 0.2161, 0.0193], ["O", 0.5722, 0.3136, 0.9423], ["O", 0.4218, 0.0482, 0.4511], ["O", 0.3332, 0.0219, 0.2276], ["Zr", 0.264, 0.227, 0.6873], ["O", 0.9968, 0.7217, 0.4291], ["O", 0.8593, 0.2404, 0.4833], ["O", 0.6801, 0.9738, 0.6071], ["Mg", 0.2446, 0.3689, 0.4319], ["Mg", 0.5668, 0.8612, 0.9137], ["Mg", 0.0284, 0.6757, 0.1277], ["O", 0.6724, 0.8739, 0.0573], ["O", 0.4617, 0.5557, 0.9049], ["O", 0.5385, 0.5333, 0.6063], ["Zr", 0.5214, 0.2097, 0.4978], ["O", 0.7257, 0.4891, 0.7765], ["O", 0.736, 0.1878, 0.1371], ["O", 0.433, 0.1313, 0.6611], ["O", 0.768, 0.8436, 0.3093], ["Zr", 0.7038, 0.0596, 0.0134]]}, "run_times": ["r²SCAN and HSE06 on the channel's crystal in our DFT code (8 atoms): 8 s on 16 vCPUs (Intel Xeon).", "melt, quench and vibrations of the glass with PET-MAD, 6 runs (113 atoms): 1,947 to 2,046 s each on 4 vCPUs (AMD EPYC).", "r²SCAN relaxation of the glass in our DFT code, 6 runs (113 atoms): 136 to 338 s each on 16 vCPUs (AMD EPYC, Intel Xeon).", "levels of the glass in our DFT code, once with HSE06 and twice with dielectric-dependent PBE0, 6 runs (113 atoms): 216 to 600 s each on 16 vCPUs (AMD EPYC, Intel Xeon).", "melt and quench of the insulator on the channel with PET-MAD, 10 runs (288 atoms): 755 to 1,910 s each on 16 vCPUs (AMD EPYC, Intel Xeon).", "r²SCAN relaxation of the stack in our DFT code, 10 runs (384 atoms): 189 to 388 s each on 16 vCPUs (AMD EPYC, Intel Xeon)."]}